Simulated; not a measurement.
{"formula": "CaPdP2O7", "space_group": "Imma", "property": "surface energy and band edges", "of": {"face": "(0 1 1)", "termination": "half a plane of CaPd2, with 2 O at 0.51 Å beneath it as cut"}, "method": {"name": "r²SCAN on a slab", "program": "dft"}, "notes": ["The cut leaves half of one plane on each side, and a face that ends in a whole plane can have very different values.", "The slab is bare and stoichiometric. A learned potential (PET-OMat) chose its cut and starting positions, from which r²SCAN relaxed it."], "caution": "Some of these results are doubtful; see the notes after them.", "values": {"surface_energy_J_per_m2": null, "ionisation_energy_eV": null, "electron_affinity_eV": null}, "structure": {"cell": {"a": 5.873, "b": 12.963, "c": 7.26}, "sites": [["Ca", "4a", 0, 0, 0], ["Pd", "4c", 0.25, 0.25, 0.25], ["P", "8h", 0, 0.1398, 0.5616], ["O", "4e", 0, 0.25, 0.6632], ["O", "8h", 0, 0.0574, 0.7031], ["O", "16j", 0.2192, 0.1374, 0.4434]], "relaxed_in": "r²SCAN", "starting_structure": "a calculated one from the Materials Cloud three-dimensional crystals database, as copied in the data set Massive Atomic Diversity", "slab": {"atoms": 88, "thickness_A": 12.7, "surface_cell": {"a": 5.87, "b": 14.86, "gamma": 90.0}}}, "ground_state": {"method": "r²SCAN", "program": "dft", "energy_above_hull_meV_per_atom": 0, "magnetic_order": "none"}, "notes_on_the_results": {"notes": ["More than 3.5 Å below the face, neighbouring atoms move 0.6 Å against each other as the slab relaxes, so it may no longer be a piece of this crystal. So its figures are unreliable, and none is given as a value.", "The cut breaks 9.2 Pd–O (2.03 Å) and 6.9 Ca–O (2.28 to 2.46 Å) bonds per nm², for the two new faces together.", "The remaining notes are on the crystal's structure and ground state.", "In our tests on compounds of Rh, Ir, Pd, Pt or Au with oxygen or a halogen, so narrow a gap in r²SCAN was typically 45 to 65% narrower than HSE06's, which may itself be too wide."], "on_the_method": {"known_error": "None applies, since it gives no value."}}, "run_times": {"this_property": ["The learned potential PET-OMat, first guess at the structure, which DFT may not use (22 atoms): 9 s on 4 vCPUs (Intel Xeon).", "The learned potential PET-OMat, screening and relaxations of candidate slabs, 3 runs (at most 128 atoms): from 3.1 min (1 face) to 8.4 min (12 faces) on 16 vCPUs (Intel Xeon), summing to 16 min.", "r²SCAN relaxation in a fixed cell, 6 runs (cell with vacuum): from 63 s (44 atoms, 16 k-points, 9 steps) to 3.8 min (110 atoms, 21 k-points, 7 steps) on 16 vCPUs (AMD EPYC), summing to 11 min.", "r²SCAN single point, 10 runs: from 34 s (44 atoms, 20 k-points, cell with vacuum) to 4.3 min (110 atoms, 50 k-points, cell with vacuum) on 16 vCPUs (AMD EPYC), summing to 18 min.", "r²SCAN single point, 2 runs (22 atoms): 31 s (150 k-points) and 35 s (120 k-points) on 4 vCPUs (AMD EPYC).", "r²SCAN single point with band energies (110 atoms, 50 k-points, bands at 18 k-points, cell with vacuum): 7.0 min on 16 vCPUs (AMD EPYC).", "r²SCAN single point with band energies (22 atoms, 75 k-points, bands at 1 k-point): 14 s on 4 vCPUs (AMD EPYC).", "HSE06 single point with band energies (22 atoms, 75 k-points, bands at 2 k-points): 42 s on 16 vCPUs (AMD EPYC).", "HSE06 single point, unfinished (66 atoms, 8 k-points, cell with vacuum): 6.3 h on 16 vCPUs (AMD EPYC).", "Together these used 114 vCPU-hours.", "These runs were for 4 cuts of its faces together."]}}